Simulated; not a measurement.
{"formula": "Ti2O3", "space_group": "R-3c", "property": "sound speeds, the Debye temperature, and rough estimates of the thermal conductivity", "method": {"name": "Christoffel's equation for sound, starting from the crystal as relaxed in MS2", "program": "VASP 6.6.1", "run_in": "MS2", "by_quantity": ["Debye temperature, longitudinal speed of sound, transverse speed of sound: MS2, from the elastic constants"], "in_general": "The elastic constants, from strained cells in the ground state's own method, give the speeds and the Debye temperature. Cahill's model gives the conductivity of a glass, and Slack's formula a rough one for the crystal, with no scattering calculated and the anharmonicity guessed from Poisson's ratio. In our test on 51 measured crystals, with r²SCAN's elastic constants, Slack's was typically off by a factor of 2.6, either way. The ground state's own program gives the stresses. Our own scripts fit the elastic constants to them, and apply the published formulas."}, "structure": {"cell": {"a": 5.1, "c": 13.724}, "sites": [["Ti", "12c", 0, 0, 0.1566], ["O", "18e", 0.3153, 0, 0.25]], "relaxed_in": "MS2", "starting_structure": "a measured one from the Crystallography Open Database"}, "values": {"longitudinal_sound_speed_of_a_polycrystal_in_km/s": 8.75, "shear_sound_speed_of_a_polycrystal_in_km/s": 4.52, "Debye_mean_of_the_sound_speeds_in_km/s": 5.05, "highest_sound_speed_in_any_direction_in_km/s": 9.01, "lowest_sound_speed_in_any_direction_in_km/s": 4.03, "acoustic_impedance_of_a_polycrystal_in_MRayl": 40.5, "Debye_temperature_from_the_elastic_constants_in_K": 691, "least_lattice_thermal_conductivity_at_300_K_by_Cahill's_model_in_W/(m_K)": 1.49, "lattice_thermal_conductivity_at_300_K_by_Slack's_formula_in_W/(m_K)": null}, "notes_on_the_results": {"notes": ["Sound, from the elastic constants by VASP's MS2: in a polycrystal 8.75 km/s lengthwise and 4.52 in shear, from a bulk modulus of 228 GPa, a shear modulus of 94.6 GPa and a density of 4.63 g/cm³. Its acoustic impedance is 40.5 MRayl.", "The three waves' speeds in km/s are 8.70, 4.90 and 4.52 along a; 8.27, 4.83 and 4.83 along c. Over all directions they range from 4.03 to 9.01.", "Debye temperature: 691 K, from a mean speed of 5.05 km/s, which is over the single crystal's directions and weights the slowest waves most.", "Cahill's model gives 1.49 W/(m K) at 300 K for the conductivity that its lattice would have as a glass, which is roughly the least that it could have.", "In MS2 it is a metal, whose electrons carry and scatter heat, so Slack's estimate is left out."]}, "run_times": {"this_calculation": ["The learned potential PET-OMat, finite-difference Hessian to precondition DFT's relaxation, 4 runs (10 atoms): 11 to 12 s each on 4 vCPUs (AMD EPYC), summing to 47 s.", "VASP, MS2 relaxation in a fixed cell for the elastic constants, 4 runs (10 atoms, 11×11×11 k-mesh): from 13 min (4 steps) to 23 min (5 steps) on 32 vCPUs, summing to 71 min.", "Together these used 38 vCPU-hours."]}}